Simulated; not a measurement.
{"formula": "CdGeP2", "space_group": "I-42d", "property": "point defect", "of": {"defect": "Cd on Ge's site"}, "method": {"name": "HSE06 supercell at one k-point, with the atoms held where r²SCAN left them after a search in PBEsol, and corrected for its size", "program": "VASP 6.6.1, with our DFT code for the band gap and the permittivities, and pydefect 0.10.1 for the correction", "known_error": "This sort of defect wasn't checked systematically, but donors' levels deeper than 0.1 eV were 0.3 eV from measured ones on average, and anion vacancies' 0.5 eV."}, "notes": ["Charges from +2 to −2 were calculated, in a supercell of 48 atoms whose images lie 10.6 Å apart. There, at one mean-value k-point, away from Γ, VASP relaxed 13 defect structures with PBEsol, and then, with r²SCAN, the best at each charge that the defect held. A relaxation stops, often at its first step in the second functional, once it is predicted to gain under 4 meV more in the first or 8 meV in the second, and that gain is counted. One that runs out of steps may have up to 50 meV left. The size correction (after Kumagai and Oba) uses a static permittivity of 13.2 to 13.3 by axis.", "Only the nearest neighbours are listed, so longer bonds may be left out.", "The remaining notes are on the crystal's structure and ground state.", "The gap in r²SCAN is typically 20 to 30% too narrow, by our tests."], "caution": "Some of these results are doubtful; see the notes after them.", "values": {"host_band_gap_eV": 1.67, "stable_charges": [0, -1, -2], "transition_levels": [{"charges": "0/-1", "above_valence_band_eV": null, "below_conduction_band_eV": null}, {"charges": "-1/-2", "above_valence_band_eV": null, "below_conduction_band_eV": null}]}, "structure": {"cell": {"a": 5.76, "c": 10.828}, "sites": [["Cd", "4a", 0, 0, 0], ["Ge", "4b", 0, 0, 0.5], ["P", "8d", 0.2834, 0.25, 0.125]], "relaxed_in": "r²SCAN", "starting_structure": "a measured one from the Crystallography Open Database"}, "ground_state": {"method": "r²SCAN", "program": "our DFT code", "energy_above_hull_meV_per_atom": 0, "magnetic_order": "none"}, "notes_on_the_results": {"notes": ["VASP then ran HSE06 on four of the defect's structures and on the perfect cell, with the atoms held. Those are the states that were stable in r²SCAN or might become so, and the hybrid hasn't tested any other charge. The valence-band top is the perfect cell's highest level, moved by r²SCAN's step from its k-point to the true top, and the gap of 1.7 eV is HSE06's by our DFT code.", "A carrier is widely spread in the hybrid. In so small a cell its exchange with itself and the size correction then make its level too deep, so that isn't settled. In our tests such acceptors came out 0.15 to 0.35 eV deeper than measured.", "As the Fermi level rises through the gap, the defect's charge goes from 0 to −1, then −2. (0/−1) isn't settled, and came out 0.19 eV above the valence-band top and 1.48 eV below the conduction-band bottom. (−1/−2) isn't settled, and came out 0.63 eV above the valence-band top and 1.05 eV below the conduction-band bottom. No positive state was found to be stable in the gap (though the crossing (+1/0) lies only 0.01 eV inside the valence band).", "Counting from the valence-band top, the study from r²SCAN's energies, in the same gap, has (0/−1) at 0.06 eV; (−1/−2) at 0.46 eV.", "At a charge of −2, it has 4 P at 2.50 Å, where Ge had 4 P at 2.34 Å. At a charge of −1, with one unpaired electron and 39% of the atoms' spin on two P, it has 4 P at 2.49 to 2.54 Å, where Ge had 4 P at 2.34 Å. At a charge of 0, it has 4 P at 2.48 to 2.56 Å, where Ge had 4 P at 2.34 Å.", "At a charge of 0 and −1 a carrier has a wide orbital, which in so small a cell gains up to 0.12 eV too much by exchange with itself, so it may be bound that much less."]}, "run_times": {"this_property": ["Our DFT code, r²SCAN single point (8 atoms, 75 k-points): 7 s on 4 vCPUs (Intel Xeon).", "Our DFT code, HSE06 single point with band energies (8 atoms, 75 k-points, bands at 3 k-points): 31 s on 16 vCPUs (AMD EPYC).", "Our DFT code, r²SCAN single point with band energies (8 atoms, 5×5×5 k-mesh, bands at 4 k-points): 11 s on 4 vCPUs (Intel Xeon).", "Our DFT code, r²SCAN DFPT Γ-point phonons, permittivity and Born charges with their ground state (8 atoms, 147 k-points, 256-point k-mesh for the field's response in a reduced basis): 2.2 min on 16 vCPUs (AMD EPYC).", "Our DFT code, r²SCAN DFPT permittivity and Born charges with their ground state (8 atoms, 600 k-points, 1,152-point non-uniform k-mesh for the field's response in a reduced basis): 15 min on 16 vCPUs (Intel Xeon).", "pydefect, finite-size charge corrections, 16 runs: 2 to 3 s each on 4 vCPUs, summing to 34 s.", "Its runs, timed or not, include those on the perfect crystal, and the semilocal search for the defect's structures."]}}